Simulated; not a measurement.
{"formula": "MgTe", "space_group": "Fm-3m", "property": "effective masses", "method": {"name": "r²SCAN+rVV10 without spin–orbit coupling or phonons, as the bare bands' conductivity masses, averaged over each edge's carriers at 300 K", "program": "The DFT code and BoltzTraP2 26.3.1", "known_error": "In our tests against HSE06 with spin–orbit coupling, r²SCAN's mean masses were 8% off for the electrons of 12 semiconductors and 13% off for the holes of nine, which were mostly too light."}, "notes": ["The distance to the next band is the least at one k-point, among the states within 0.1 eV of the edge.", "Spin–orbit coupling on its heavy atoms can change the masses markedly.", "Spin–orbit coupling splits a degenerate valence top, and in our tests on nine cubic crystals made the holes' density-of-states mass 1.8 times lighter.", "Coordinates of k are in the reciprocal axes of the conventional cell.", "The remaining notes are on the crystal's structure and ground state.", "Without spin–orbit coupling, a narrow gap in r²SCAN+rVV10 of a compound of Sb, Te, Hg or Tl can be too wide as well as too narrow.", "With spin–orbit coupling a gap in r²SCAN+rVV10 is usually too narrow, so it needn't be nearer the real one than the gap without."], "caution": "Some of these results are doubtful; see the notes after them.", "values": {"electron_mass_mₑ": 0.24, "electron_density_of_states_mass_mₑ": 0.53, "effective_density_of_conduction_states_at_300_K_per_cm3": 9.6e+18, "conduction_bottom_at": "X", "distance_to_the_next_conduction_band_eV": 2.46, "hole_mass_mₑ": 0.58, "hole_density_of_states_mass_mₑ": 4.1, "effective_density_of_valence_states_at_300_K_per_cm3": 2.1e+20, "valence_top_at": "Γ", "distance_to_the_next_valence_band_eV": 0.0}, "structure": {"cell": {"a": 5.926}, "sites": [["Mg", "4a", 0, 0, 0], ["Te", "4b", 0.5, 0.5, 0.5]], "relaxed_in": "r²SCAN+rVV10", "starting_structure": "a calculated one from the Materials Project"}, "ground_state": {"method": "r²SCAN+rVV10", "program": "dft", "energy_above_hull_meV_per_atom": 36, "magnetic_order": "none"}, "notes_on_the_results": {"notes": ["Three bands meet at the valence top.", "HSE06 puts the valence top near k = (0.13, 0.13, 0), so the holes' masses may differ from these.", "The remaining notes are on the crystal's structure and ground state.", "The crystal lies 36 meV per atom above another structure of this formula, a measured one (COD 1538744) in space group P6_3mc."]}, "run_times": {"this_property": ["r²SCAN+rVV10 single point with band energies, 7 runs (2 atoms, 6×6×6 k-mesh): from 5 s (bands at 1 k-point) to 10 s (bands at 320 k-points) on 4 vCPUs, summing to 55 s.", "BoltzTraP2, band interpolation and Boltzmann transport (2 atoms, 4 bands, 643 irreducible k-points): 49 s on 4 vCPUs (AMD EPYC).", "Together these used 6.9 vCPU-minutes."]}}